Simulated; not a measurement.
{"formula": "NaYVO4F", "space_group": "C2/m", "property": "relaxed structure and formation energy", "method": {"name": "r²SCAN", "program": "dft", "known_error": "On oxides and halides in our tests, it missed measured formation enthalpies by 0.07 eV per atom and volumes by 1% on average. Its competing phases and elements may have used any of our builds. Put on one zero, their energies agreed within 0.13 meV per atom in nine of ten, but about one magnetic run in fifty ended in another state."}, "notes": ["A learned potential took the relaxation's first steps, and DFT finished it. No distortion of lower symmetry was looked for, except any that an order of spins or orbitals brings, so the crystal may be unstable against one.", "The hull is built from a list of measured and predicted phases of these elements, in the same method. Most of those were relaxed by a learned potential and then loosely by DFT, which in a few left the potential's cell as it was.", "In our tests the cohesive energies of 22 transition metals missed by 0.4 eV per atom on average, and a compound carries its elements' errors in proportion.", "A label such as O1 counts that element's sites, in the structure's order.", "Our list of phases has no other structure of this formula, so none was compared.", "In a chromate or an alkali metal's vanadate, the gap in r²SCAN can be too wide, as four were by 15 to 23% in our tests."], "values": {"formation_energy_eV_per_atom": -3.171, "energy_above_hull_meV_per_atom": 37, "cohesive_energy_eV_per_atom": 5.93, "band_gap_eV": 3.97, "gap_is_direct": false, "least_direct_gap_eV": 4.01, "density_g_per_cm3": 3.86, "volume_Å3_per_atom": 13.21, "magnetic_order": "none", "dimensions_of_bonding": 3, "is_polar": false, "nearest_neighbours_Å": {"V–O": 1.69, "Y–F": 2.25, "Na–F": 2.52}, "neighbours": {"Na": "2 F at 2.52 Å, 8 O (4 at 2.57 to 2.64 and 4 at 3.09 to 3.22 Å), 1 Na at 2.92 Å and 2 V at 3.15 Å [2 more O at 3.45 Å]", "Y": "2 F at 2.25 and 2.34 Å and 6 O at 2.27 to 2.50 Å", "V": "4 O (1 at 1.69, 1 at 1.70 and 2 at 1.71 Å) [VO₄ tetrahedron, angles 103 to 112°]", "O1": "1 V at 1.69 Å, 1 Y at 2.38 Å and 4 Na (2 at 2.64 and 2 at 3.22 Å)", "O2": "1 V at 1.70 Å, 1 Y at 2.29 Å and 2 Na at 2.57 Å", "O3": "1 V at 1.71 Å, 2 Y at 2.27 and 2.50 Å and 1 Na at 3.09 Å", "F": "2 Y at 2.25 and 2.34 Å and 2 Na at 2.52 Å"}, "shortest_distances_of_other_pairs_Å": {"Y–V": 3.17, "Y–Y": 3.77, "Na–Y": 3.79, "V–V": 3.98}, "lowest_mixture_of_other_formulas": [{"formula": "YVO4", "space_group": "I4_1/amd", "share_of_atoms": 0.75, "formation_energy_eV_per_atom": -3.294, "structure_is_from": "the Materials Project"}, {"formula": "NaF", "space_group": "Fm-3m", "share_of_atoms": 0.25, "formation_energy_eV_per_atom": -2.951, "structure_is_from": "the Materials Project"}], "energy_above_that_mixture_meV_per_atom": 37}, "structure": {"cell": {"a": 9.207, "b": 7.172, "c": 6.683, "beta": 106.68}, "sites": [["Na", "4g", 0, 0.2034, 0], ["Y", "4i", 0.2131, 0, 0.6094], ["V", "4i", 0.3465, 0, 0.2215], ["O", "4i", 0.2326, 0, 0.9724], ["O", "4i", 0.4683, 0, 0.7764], ["O", "8j", 0.1974, 0.3137, 0.648], ["F", "4i", 0.02, 0, 0.3139]], "relaxed_in": "r²SCAN", "before_relaxation": {"source": "a calculated one from the Open Quantum Materials Database", "space_group": "C2/m", "cell": {"a": 9.135, "b": 7.132, "c": 6.619, "beta": 106.41}, "sites": [["Na", "4g", 0, 0.2004, 0], ["Y", "4i", 0.213, 0, 0.6094], ["V", "4i", 0.3487, 0, 0.2205], ["O", "4i", 0.2272, 0, 0.9705], ["O", "4i", 0.4645, 0, 0.7841], ["O", "8j", 0.1922, 0.3119, 0.6422], ["F", "4i", 0.023, 0, 0.3095]]}}, "notes_on_the_results": {"notes": ["Through its 8 O and 2 F, Na shares faces with 2 Na and 2 Y, edges with 2 Na, 4 Y and 4 V, and corners with 4 Na. Through its 6 O and 2 F, Y shares faces with 2 Na, edges with 4 Na, 3 Y and 1 V, and corners with 4 V. Through its 4 O, V shares edges with 4 Na and 1 Y, and corners with 4 Y.", "The formation energy is relative to bcc Na, hcp Y (ferromagnetic in r²SCAN, unlike the real metal; the moments lower that metal by about 40 meV per Y atom), bcc V, O₂ molecules and F₂ molecules.", "No moments survive from a start with parallel spins.", "The band gap is indirect, from a point near k = (0.68, 0.1, 0.19) to the zone-boundary point k = (0, 0, 0.5). The least direct gap lies at the zone-boundary point k = (0, 0, 0.5). Here k is in the reciprocal axes of the conventional cell."]}, "run_times": {"relaxation_and_ground_state": ["The learned potential PET-OMat, first guess at the structure, which DFT may not use (16 atoms): 7 s on 4 vCPUs (AMD EPYC).", "r²SCAN single point (16 atoms, 48 k-points, spin-polarised): 15 s on 4 vCPUs (Intel Xeon).", "r²SCAN single point (16 atoms, 192 k-points): 4 s on 16 vCPUs (AMD EPYC).", "r²SCAN relaxation (16 atoms, 48 k-points, 6 steps): 15 s on 16 vCPUs (Intel Xeon).", "r²SCAN single point with band energies, 2 runs (16 atoms, 48 k-points): 4 s (bands at 108 k-points) and 4 s (bands at 56 k-points) on 16 vCPUs (AMD EPYC).", "r²SCAN single point with band energies (16 atoms, 48 k-points, bands at 15 k-points): 24 s on 4 vCPUs (Intel Xeon).", "Together these used 10 vCPU-minutes."]}}